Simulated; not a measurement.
{"property": "capture of carriers at a defect's level", "host": "silicon", "formula": "Si", "space_group": "Fd-3m", "defect": "Bi on a site of Si next to Te on a site of Si", "symbol": "Bi_Si–Te_Si", "level": "(+2/+1)", "series": ["Capture at the levels of Bi_Si–Te_Si in silicon", "Capture at the (+2/+1) level of Bi_Si in silicon, alone and with a neighbouring defect", "Capture at the (+2/+1) level of Te_Si in silicon, alone and with a neighbouring defect"], "method": "Every value is calculated by DFT, and not measured, in our plane-wave PAW DFT code. Each is under its method's name: the screened hybrid HSE06; DD-r²SCAN, which is r²SCAN with a share of 1/ε∞ = 0.089 of unscreened exact exchange; the middle-range hybrid HISS; or plain r²SCAN, whose gap is too narrow. The cell has 216 sites, on r²SCAN's lattice, with a shifted 2×2×2 k-mesh and smooth cutoffs centred on 300 eV (HSE06 and HISS) and 330 eV (DD-r²SCAN and r²SCAN). Each charge's start came from a search of many sites, shapes and spins in r²SCAN and HSE06, on an earlier build. HSE06 relaxed those starts. To find two states that a downhill path joins, one charge's structure is then given the other charge and relaxed. Each method relaxed both states at those spins, and followed each along the line through the minima, with closed shells kept unpolarised. Lower electronic states were searched for at both minima's structures, and not at the other points. The points take a looser SCF tolerance than the default, which moved a test's energy by under 0.2 meV. Where the carrier leaves its orbital on the defect, the difference of the two curves is extended as a straight line. Levels have Kumagai and Oba's correction (Phys. Rev. B 89, 195205), and count from that method's own band edges. Cross-sections follow Alkauskas, Yan and Van de Walle (Phys. Rev. B 90, 075202), on each method's anharmonic curves. All take HSE06's electron–phonon coupling with the bands within 26 meV of the edge, uncorrected for the cell's charge, and a point charge's Sommerfeld factor at HSE06's harmonic mean mass. That analysis is by our own code. There is no spin–orbit coupling, dispersion term, vibrational entropy or narrowing of the gap by vibrations.", "lab_check": {"result": "This kind missed most of the marks that were set before it was compared with measurements. Only its levels passed. The figures are HSE06's, mostly for Si, Ge and GaN, and no gate oxide or silicon nitride was checked.", "levels": "Passed in HSE06 and DD-r²SCAN, and missed in the other two. 55 of 57 were found, and missed by 0.13 eV on average (10% of the gap), and by up to 0.67. DD-r²SCAN's missed by 0.13, HISS's by 0.18 and r²SCAN's by 0.28. Differences within a host missed by 0.14 eV, which is 90% of their mean size, though those over 0.2 eV had the right sign in 93% of pairs. The only three in oxides (Ga₂O₃ and ZnO) were all about 0.4 eV too shallow (34 to 71% of their depth). HSE06's gaps of GaN and AlN are 8% too narrow, and the other hybrids' 5 to 16% too wide. Oxides' gaps may be further off.", "relaxation_energies": "Missed. 20 were too large by 0.17 eV on average (53% of the measured mean), as an offset and not a factor, and the other hybrids' were larger still. In GaN about 0.07 eV of that comes from how the measured ones are defined. Changes within a host were good to 28%, and those over 0.1 eV had the right sign in 96% of pairs. Ten phonon energies were 37% too low, largely as they leave out the ions beyond the cell.", "light": "Missed. All 16 energies were too low, by 0.45 eV on average (17%; DD-r²SCAN's missed by 12% and HISS's by 11%) and by up to 1.3 in ZnO, though changes over 0.2 eV within a host all had the right sign. Ten widths in GaN were within 11% on average, but their order was unreliable.", "cross_sections": "Missed badly. 30 of 44 got a value. The 16 that release under three times their relaxation energy were off by a median factor of 10, and by up to 10⁵. The other 14 were off by a median factor of about 6,000, and by up to 10¹⁰ or more, nearly all too low, as were all 7 at attractive centres.", "barriers": "Missed. The cross-sections' own had a value for only 11, which missed by 0.02 eV on average, or as much as their size. Of the 16 classical barriers on the curves, 8 were under 0.1 eV, and the rest were 0.12 to 2.3 eV. So a high barrier or a small cross-section here doesn't show that the real capture is slow."}, "known_error": "A random sample, of 69 levels of 25 defects, was repeated in HSE06 in a cell about twice as large, at one k-point. In gaps over 2 eV the levels moved by 0.3% of the gap on average, the relaxation energies by 1.5% of their mean and the barriers by 5% of theirs. In narrower gaps those were 1.3%, 7% and 27%, the last mostly in a few cases. Cross-sections typically moved under twofold, but at worst by over 10⁵ (in Ge). By the later, fuller set of those repeats, about one in nine distances between the minima, and one in seven Huang–Rhys factors, moved by 10% or more. Searching 26 crossings in all coordinates changed their barriers by about 20% of their mean, and lowered 5 by over 0.1 eV. In a small cell, VASP's HSE06 repeated 172 sums of the two relaxation energies to 0.3% of their mean in the wider gaps, and to 0.5% in the narrower. In one more it ended in another electronic state, and was 55% higher. A barrier that rests on an extended curve is rough. Searching 61 defects again, with three times the random moves, found a lower state at 7 of their 183 stable charges (4%).", "definitions": "Q is the mass-weighted distance along the straight line from the higher charge's minimum (x = 0) to the lower's (x = 1). A charge's relaxation energy is its energy at the other's structure above its own minimum. Its phonon energy is from the cell's curvature along Q about that minimum, and its Huang–Rhys factor counts the phonons in its relaxation. A barrier on the curves is the least classical energy at which the two states meet, with the carrier at its band's edge. Tunnelling or a crossing off the line can make a real activation energy far lower, and a repulsive centre's field adds to it. Marcus's is (released − λ)²/4λ, for the mean relaxation energy λ, where the two are within twofold. A capture is inverted if it releases more than the final charge's relaxation energy. Light's energies are vertical ones, between the level and that band's edge. They're given where they lie in the gap and both charges keep the carrier on the defect, and don't show that it glows. A width is at half height, for a Gaussian. It takes one vibration along the line for all those in the cell, and so is narrower than they would give wherever soft and stiff ones both take part. A cross-section is for direct capture by many phonons alone, into one final structure, and is the coefficient over √(3kT/m), with the density-of-states mass. It leaves out capture through excited or hydrogen-like states, other vibrations, Auger capture and light, so a real one can be far larger. The carrier is taken to be in its band, though many oxides trap holes by themselves. A host's atom between the sites, with an empty site beside it, has sometimes just swung aside by about 1 Å, with its bonds whole. A small v is a vacancy.", "notes_with_values_in_HSE06_unless_they_name_another_method": ["Some of these results are doubtful; see the notes after them."], "band_gap_eV": {"HSE06": 1.14, "DD-r²SCAN": 1.15, "HISS": 1.42, "r²SCAN": 0.77}, "level_above_valence_band_eV": {"HSE06": 0.05, "DD-r²SCAN": 0.09, "HISS": 0.28, "r²SCAN": -0.11}, "distance_between_the_minima_u½Å": {"HSE06": 9.4, "DD-r²SCAN": 9.02, "HISS": 9.43, "r²SCAN": 8.95}, "longest_move_of_an_atom_Å": {"HSE06": 0.62, "DD-r²SCAN": 0.59, "HISS": 0.63, "r²SCAN": 0.58}, "states": [{"charge": 2, "net_spin_μB": 1, "structure_in_HSE06": "One Te lies 0.46 Å from a 4-fold site of Si, with 3 Si at 2.56 Å and 1 Bi at 3.03 Å. One Bi lies on a 4-fold site of Si, with 3 Si at 2.61 Å and 1 Te at 3.03 Å. Those two atoms are 3.03 Å apart.", "relaxation_is_a_rough_one_from_an_extended_curve_in": "r²SCAN", "relaxation_energy_eV": {"HSE06": 0.39, "DD-r²SCAN": 0.39, "HISS": 0.48, "r²SCAN": 0.34}, "phonon_energy_meV": {"HSE06": 6, "DD-r²SCAN": 7, "HISS": 7, "r²SCAN": 6}, "Huang_Rhys_factor": {"HSE06": 61.0, "DD-r²SCAN": 59.0, "HISS": 67.0, "r²SCAN": 54.0}}, {"charge": 1, "net_spin_μB": 0, "structure_in_HSE06": "One Te lies between the sites, with 6 Si at 2.55 to 3.15 Å and 1 Bi at 3.25 Å. One Bi lies on a 4-fold site of Si, with 3 Si at 2.62 Å and 1 Te at 3.25 Å. A 4-fold site of Si is empty, 1.11 Å from the Te and 2.14 Å from the Bi. Those two atoms are 3.25 Å apart.", "relaxation_energy_eV": {"HSE06": 0.49, "DD-r²SCAN": 0.44, "HISS": 0.53, "r²SCAN": 0.38}, "phonon_energy_meV": {"HSE06": 10, "DD-r²SCAN": 9, "HISS": 10, "r²SCAN": 9}, "Huang_Rhys_factor": {"HSE06": 52.0, "DD-r²SCAN": 48.0, "HISS": 53.0, "r²SCAN": 42.0}}], "electron_capture": {"reaction": "Bi_Si–Te_Si(+2) + e⁻ → Bi_Si–Te_Si(+1)", "centre": "attractive", "energy_released_eV": {"HSE06": 1.09, "DD-r²SCAN": 1.06, "HISS": 1.14, "r²SCAN": 0.88}, "barrier_on_the_curves_eV": {"HSE06": "not found, as the level stops moving", "DD-r²SCAN": "not found, as the level stops moving", "HISS": "not found, as the level stops moving", "r²SCAN": "not found, as the level stops moving"}, "Marcus's_barrier_eV": {"HSE06": 0.23, "DD-r²SCAN": 0.25, "HISS": 0.2, "r²SCAN": 0.19}, "emitted_light_eV": {"HSE06": 0.59, "DD-r²SCAN": 0.62, "HISS": 0.62, "r²SCAN": 0.5}, "its_width_at_0_K_eV": {"HSE06": 0.09, "DD-r²SCAN": 0.08, "HISS": 0.09, "r²SCAN": 0.07}, "no_cross_section": "The curves give none."}, "hole_capture": {"reaction": "Bi_Si–Te_Si(+1) + h⁺ → Bi_Si–Te_Si(+2)", "centre": "repulsive", "energy_released_eV": {"HSE06": 0.05, "DD-r²SCAN": 0.09, "HISS": 0.28, "r²SCAN": -0.11}, "barrier_on_the_curves_eV": {"HSE06": 0.11, "DD-r²SCAN": 0.08, "HISS": 0.03, "r²SCAN": 0.17}, "Marcus's_barrier_eV": {"HSE06": 0.09, "DD-r²SCAN": 0.06, "HISS": 0.03, "r²SCAN": 0.15}, "absorbed_light_that_frees_the_carrier_eV": {"HSE06": 0.55, "DD-r²SCAN": 0.53, "HISS": 0.8, "r²SCAN": 0.27}, "direct_multiphonon_cross_section_at_300_K_cm²": {"HSE06": 8.7e-18, "DD-r²SCAN": 2.3e-17, "HISS": 2.3e-16, "r²SCAN": 3.2e-19}, "its_range_among_the_hybrids_in_decades": 1.4, "in_HSE06": {"coupling_eV_per_u½Å": 0.0065, "coupling_taken_at": "Bi_Si–Te_Si(+2)", "Sommerfeld_factor_at_300_K": 0.042, "coefficient_at_300_K_cm³_per_s": 1.4e-10, "cross_section_cm²": {"150 K": 8.7e-20, "450 K": 4e-17}, "its_activation_energy_near_300_K_eV": 0.12}}, "agreement_between_methods": {"the_level_lies": {"in the gap's lower half": "HSE06, DD-r²SCAN and HISS", "outside the gap": "r²SCAN"}, "the_electron's_capture_is": {"inverted": "HSE06, DD-r²SCAN, HISS and r²SCAN"}, "the_hole's_capture_is": {"not inverted": "HSE06, DD-r²SCAN, HISS and r²SCAN"}, "range_of_λ_among_the_hybrids_as_percent_of_its_mean": 19}, "atoms_in_HSE06": {"orbital_that_takes_the_carrier": "By Löwdin's projections at x = 0.5 and one k-point, which can make like atoms differ, it has 30% on Bi1 (mostly p), 19% on Te1 (mostly p), 5% on Si4 (mostly p) and 5% on Si5 (mostly p), and 8% on the half of the atoms that is furthest from the defect.", "bonds_and_near_distances_that_change_most_Å_from_+2_to_+1": ["Te1–Bi1 3.026 → 3.253", "Si3–Si8 2.332 → 2.358", "Si9–Si2 2.332 → 2.358", "Si7–Si1 2.332 → 2.358", "Si1–Te1 2.563 → 2.548", "Si3–Te1 2.563 → 2.548"], "columns": "atom | place at x = 0, in Å from the defect's middle | move to x = 1, in Å | moments at x = 0 and 1, in μB", "nearest_atoms": ["Te1 | 0.87 -0.87 -0.87 | 0.36 -0.36 -0.36 | 0.18 0.00", "Bi1 | -0.87 0.87 0.87 | 0.23 -0.23 -0.23 | 0.25 0.00", "Si1 | 2.17 0.91 -2.17 | -0.02 0.05 0.02 | 0.01 0.00", "Si2 | -0.91 -2.17 -2.17 | -0.05 0.02 0.02 | 0.01 0.00", "Si3 | 2.17 -2.17 0.91 | -0.02 0.02 0.05 | 0.01 0.00", "Si4 | 0.76 2.31 2.31 | -0.11 -0.05 -0.05 | 0.05 0.00", "Si5 | -2.31 -0.76 2.31 | 0.05 0.11 -0.05 | 0.05 0.00", "Si6 | -2.31 2.31 -0.76 | 0.05 -0.05 0.11 | 0.05 0.00", "Si7 | 3.41 -0.63 -3.41 | 0.00 0.05 0.00 | 0.01 0.00", "Si8 | 3.41 -3.41 -0.63 | 0.00 0.00 0.05 | 0.01 0.00", "Si9 | 0.63 -3.41 -3.41 | -0.05 0.00 0.00 | 0.01 0.00"]}, "curves_in_HSE06": {"columns": "x | Q in u½Å | the cell's energy in eV above its own minimum, of Bi_Si–Te_Si(+2) | of Bi_Si–Te_Si(+1). Brackets mark a point that the curve leaves out, as one charge's electrons are changing their state there or before it, and a dash one that wasn't obtained.", "points": ["-1.82 | -17.09 | 2.592 | –", "-1.43 | -13.45 | 1.452 | –", "-0.97 | -9.08 | 0.545 | (1.133)", "-0.48 | -4.54 | 0.111 | (0.750)", "0.00 | 0.00 | 0.000 | 0.495", "0.17 | 1.57 | 0.012 | 0.389", "0.33 | 3.13 | 0.047 | 0.281", "0.50 | 4.70 | 0.103 | 0.178", "0.67 | 6.26 | 0.180 | 0.088", "0.83 | 7.83 | 0.276 | 0.024", "1.00 | 9.40 | 0.391 | 0.000", "1.41 | 13.24 | (0.698) | 0.198", "1.69 | 15.90 | – | 0.630", "2.00 | 18.76 | – | 1.411", "2.32 | 21.77 | – | 2.591"]}, "host_crystal": {"primitive_cell_Å": ["0.0000 2.7221 -2.7221", "-2.7221 -2.7221 0.0000", "0.0000 2.7221 2.7221"], "supercell_matrix": [[-3, -6, -3], [-3, 0, 3], [-3, 0, -3]], "nearest_image_Å": 16.3, "means_over_directions_in_HSE06": {"optical_permittivity": 11.22, "static_permittivity": 11.2}, "masses_of_one_band_and_valley_in_HSE06": {"electron": {"density_of_states": 0.32, "harmonic_mean": 0.26}, "hole": {"density_of_states": 0.57, "harmonic_mean": 0.22}}}, "notes_on_the_results": {"notes_with_values_in_HSE06_unless_they_name_another_method": ["Bi_Si–Te_Si(+2) is never the lowest charge (a negative U), by at least 0.05 eV: +3 and +1 are equal at 0.10 eV from the valence band's edge.", "In Bi_Si–Te_Si(+1), Te has left its site.", "In the search for starts this pair at +2 lay above its separated parts at every Fermi level, so there it isn't bound, and would last only while they can't move.", "In HSE06, DD-r²SCAN, HISS and r²SCAN the level stops moving along the line before it reaches the conduction band. An excited state, which an extended curve may follow, or other motions could still take it there, so this doesn't show that electrons are captured slowly.", "In HSE06 and HISS an atom moves by over 0.6 Å, so one straight vibration describes the change only roughly.", "In r²SCAN the level lies outside the gap, so one of the two charges would give up its carrier to a band."]}, "run_times": ["HSE06 relaxation and search for lower electronic states in our DFT code, 3 runs (216 atoms): 28 to 40 s each on one H100.", "HSE06 in our DFT code: both charges' relaxations, the points of both curves, and the searches for lower electronic states (216 atoms): 286 s on one H100.", "HSE06 relaxation of the perfect supercell, and band edges in the primitive cell, in our DFT code (216 atoms): 23 s on one H200.", "HSE06 electron–phonon couplings with the band edges in our DFT code (216 atoms): 219 s on one H100.", "DD-r²SCAN in our DFT code: both charges' relaxations, the points of both curves, and the searches for lower electronic states (216 atoms): 406 s on one H100.", "DD-r²SCAN relaxation of the perfect supercell, and band edges in the primitive cell, in our DFT code (216 atoms): 18 s on one H200.", "HISS in our DFT code: both charges' relaxations, the points of both curves, and the searches for lower electronic states (216 atoms): 332 s on one H100.", "HISS relaxation of the perfect supercell, and band edges in the primitive cell, in our DFT code (216 atoms): 29 s on one H100.", "r²SCAN in our DFT code: both charges' relaxations, the points of both curves, and the searches for lower electronic states (216 atoms): 2,834 s on 32 vCPUs (AMD EPYC 9755).", "r²SCAN relaxation of the perfect supercell, and band edges in the primitive cell, in our DFT code (216 atoms): 31 s on 32 vCPUs (AMD EPYC)."]}